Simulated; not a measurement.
{"formula": "Sr2IrAl3", "space_group": "P6_3/mmc", "property": "orbital make-up of the electronic states", "method": {"name": "r²SCAN, with Löwdin's projections of the states", "program": "our DFT code", "known_error": "In our tests on 61 crystals, our DFT code and VASP agreed within 0.05 eV on a centre and 1 point on a share nine times in ten, but another choice of orbitals often changes a share by 10 to 60% of itself, and typically moves a centre by 0.1 eV, or by 0.3 for an early metal's d and 0.7 for a metal's p."}, "notes": ["Our DFT code projects the states on free atoms' orbitals, made orthogonal by Löwdin's method, and our own script averages over energy, so counts and shares are approximate.", "A shell's centre is the mean energy of the middle 80% of its filled states, over all its element's atoms, and its marks are the means around their 10% and 90% points. Its count includes its share of the bonds, so a formally empty shell has one too.", "Energies are from the Fermi level, and states are counted down to −12 eV, or −17 for Al 3p. A shell may have gaps between its marks, so its centre is a mean and needn't be a level. Weight in a distant band can pull a mark far out, and the centre too.", "Densities of states are of both spins, and are converged to about 5%, except beside narrow peaks and in dips. Those at the Fermi level are averaged over about 0.1 eV, so beside a steep edge they take in its tail.", "The rest of the states lies in shells that aren't named, such as most elements' outer s, or in no orbital, as between the atoms. Most metals' empty p shells aren't projected on, so their neighbours' counts and shares take in part of that weight.", "The empty d shell of Sr is projected on for the shares, and not for the counts.", "The d shell of Sr is wide enough to take in part of the neighbours' states, so its weight at the Fermi level can be too high.", "These states are calculated without spin–orbit coupling, which would split Ir 5d."], "structure": {"cell": {"a": 5.867, "c": 8.795}, "sites": [["Sr", "4f", "1/3", "2/3", 0.0509], ["Ir", "2a", 0, 0, 0], ["Al", "6h", 0.849, 0.698, 0.25]], "relaxed_in": "r²SCAN", "starting_structure": "a calculated one from the Alexandria database"}, "values": {"filled_shells": {"Ir 5d": {"electrons_per_atom": 8.3, "centre_eV": -2.42, "lower_mark_eV": -4.0, "upper_mark_eV": -1.3}, "Al 3p": {"electrons_per_atom": 2.5, "centre_eV": -2.45, "lower_mark_eV": -5.9, "upper_mark_eV": -0.4}}, "states_at_the_fermi_level_per_eV_per_atom": 0.51, "mean_states_per_eV_per_atom_in_ranges_from_the_fermi_level": {"−1.5 to 0 eV": 0.51, "−0.3 to 0 eV": 0.55, "0 to 0.3 eV": 0.41, "0 to 1.5 eV": 0.38}, "shares_at_the_fermi_level_percent": {"Al 3p": 47, "Sr 4d": 26, "Ir 5d": 16, "the rest": 10}, "states_at_the_fermi_level_per_eV_per_atom_of_its_element": {"Sr 4d": 0.41, "Ir 5d": 0.49, "Al 3p": 0.48}}, "ground_state": {"method": "r²SCAN", "program": "our DFT code", "energy_above_hull_meV_per_atom": 68, "magnetic_order": "none"}, "notes_on_the_results": {"notes": ["Within 1.5 eV of the Fermi level the density of states, per eV and atom and averaged over about 0.1 eV, is highest (0.78) at the upper end of that range. Within 1.5 eV of the Fermi level it is lowest (0.24) at +0.80 eV."]}, "run_times": {"this_property": ["Our DFT code, r²SCAN single point with density of states, 2 runs (12 atoms, 196 k-points, 1,352-point k-mesh for the density of states): 7 to 15 s each on 16 vCPUs.", "Of these, the runs added for the analysis of the shells (methods run: r²SCAN) used 4.0 vCPU-minutes.", "Of these, the runs added for the analysis of the Fermi level (methods run: r²SCAN) used 1.9 vCPU-minutes.", "A calculation may also rest on runs that weren't added for it."]}}